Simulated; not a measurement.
{"formula": "C14N4Cl4F6", "space_group": "P-1", "property": "band gap", "method": {"name": "HSE06, without phonons or spin–orbit coupling, but for the values that name the coupling", "program": "dft", "known_error": ""}, "notes": ["HSE06's band edges were sought on its k-mesh, at points where the ground state's bands lie at or near their edges, and where its own levels pointed to a narrower gap. So a place that symmetry doesn't fix is usually taken from those bands, and is only rough.", "Coordinates of k are in the reciprocal axes of the conventional cell."], "structure": {"cell": {"a": 4.934, "b": 7.949, "c": 9.805, "alpha": 80.75, "beta": 83.27, "gamma": 77.14}, "sites": [["C", "2i", 0.0097, 0.4457, 0.4496], ["C", "2i", 0.0465, 0.2407, 0.2597], ["C", "2i", 0.06, 0.1319, 0.1436], ["C", "2i", 0.144, 0.6874, 0.5316], ["C", "2i", 0.1851, 0.4646, 0.3263], ["C", "2i", 0.3226, 0.7079, 0.4054], ["C", "2i", 0.3441, 0.5999, 0.3062], ["N", "2i", 0.1258, 0.7904, 0.629], ["N", "2i", 0.2038, 0.3595, 0.2308], ["Cl", "2i", 0.4419, 0.3798, 0.8415], ["Cl", "2i", 0.4908, 0.1323, 0.6169], ["F", "2i", 0.037, 0.0133, 0.8125], ["F", "2i", 0.0962, 0.774, 0.957], ["F", "2i", 0.3204, 0.0867, 0.0873]], "relaxed_in": "r²SCAN+rVV10", "starting_structure": "a measured one from the Crystallography Open Database"}, "values": {"band_gap_eV": 2.74, "gap_type": "indirect", "valence_top_at": "zone-boundary point k = (0.5, 0.5, 0.5)", "conduction_bottom_at": "Γ", "least_direct_gap_eV": 2.92, "least_direct_gap_at": "near k = (0.02, 0.17, 0.25)", "band_gap_with_spin_orbit_eV": 2.74}, "ground_state": {"method": "r²SCAN+rVV10", "program": "dft", "energy_above_hull_meV_per_atom": 135, "band_gap_eV": 2.1, "magnetic_order": "none"}, "notes_on_the_results": {"notes": ["Spin–orbit coupling doesn't change the gap in r²SCAN on this structure, and so is taken not to change HSE06's."]}, "run_times": {"this_property": ["HSE06 single point with band energies (28 atoms, 30 k-points, bands at 7 k-points): 33 s on 16 vCPUs (AMD EPYC).", "r²SCAN single point (28 atoms, 24 k-points): 12 s on 4 vCPUs (AMD EPYC).", "r²SCAN single point (28 atoms, 112 k-points): 10 s on 16 vCPUs (AMD EPYC).", "r²SCAN single point with band energies, 2 runs (28 atoms, 24 k-points): 12 s (bands at 115 k-points) and 12 s (bands at 58 k-points) on 16 vCPUs (AMD EPYC).", "r²SCAN+SOC single point with band energies (28 atoms, 24 k-points, with a search for the band edges over many further k-points): 17 s on 16 vCPUs (AMD EPYC).", "Together these used 23 vCPU-minutes.", "Of these, the runs added for a study of the band edges with spin–orbit coupling (methods run: r²SCAN, r²SCAN+SOC) used 14 vCPU-minutes.", "A calculation may also rest on runs that weren't added for it."]}}